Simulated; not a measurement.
{"fragment": "MoOCl4", "formula": "MoOCl4", "covered_by": "I*, 7 in the cell, or 5.2 a nm²", "face": "Mo₃Si(110)", "about": "Part of a network of reactions for the thermal atomic layer deposition of Mo3Si on itself. The slab was cut from the crystal at rev-vdW-DF2's lattice (a = 4.891 Å), and is 6.7 Å thick, with its lowest 44% of atoms held and Si outermost. In rev-vdW-DF2 it had the lowest surface energy of 15 endings of 5 low-index faces that aren't polar, each in its smallest cell, at chemical potentials midway between those of the film's equilibria with its two neighbouring solids. In rev-vdW-DF2's tests of this slab with Cl, CO and an adatom, a finer k-mesh than the energies' moved an energy of adsorption by up to 0.008 eV (0.5%), a wider cell (where the site was the same) by 0.005 eV (0.3%), and more held layers by 0.05 eV (3.1%), where the percentages are of those energies' mean size.", "method": "Plane-wave PAW DFT in our DFT code. rev-vdW-DF2 made the structures and vibrations, from starts that learned potentials proposed, and r²SCAN+rVV10, optB88-vdW and RPBE are single points on those structures. optB88-vdW is close kin to rev-vdW-DF2, so their agreement shows little. RPBE has no dispersion, so it binds large fragments too weakly, to the slab and to each other. A star marks what is adsorbed. Energies are electronic, with no zero-point energy unless they say so. PET-MAD ran with D3 dispersion. The slab is Mo48Si24, with its lowest 32 atoms held, in a cell of 1.35 nm² by 27.5 Å, with a dipole correction. Its k-mesh is 2×2 shifted for structures and 3×3 shifted for energies, which are extrapolated from a Gaussian smearing of 0.2 eV. Each energy had a search for lower electronic states. rev-vdW-DF2's also tested for a magnet, and the other methods have spin only where it found one. In a bond or a structure the slab's atoms are marked (s) and the layer's (l), and z is from the slab's highest atom under the layer alone. Atoms count as bonded within 1.22 times the sum of their covalent radii plus 0.1 Å, and hollows of different stacking aren't told apart. Wavenumbers are with the slab held still, so by the reduced mass the stretch of a bond to one of its atoms is too low, by up to about half where that atom is much the lighter. The layer is held still too, so the stretch of a heavy atom's bond to one of its light atoms can be several times too low. The layer's copies are spectators, and whatever the equation names is added to them. Every structure has that same count, which stay whole on the slab but are arranged anew, and its energy is taken against the layer alone, as its own search arranged it, which needn't be the lowest way. What is added can squeeze the spectators into the rest of a small cell, which can cost more than on a wide face at this coverage. Only a metal atom that is added, bare or in a complex, may bond to spectators, and not if one of its ligands is their like. Any other bond to one counts as another species, and so as another step. Whether such a layer would form, or last at a process's temperature, isn't tested here.", "the_layer_alone_in_rev-vdW-DF2": {"copies_by_their_bonds": {"I to 1 Mo and 1 Si": 7}}, "known_errors": ["Against 9 binding energies of H, O and small molecules on Ru, Rh and Ir, derived from measurements, the mean absolute error was 0.33 eV (29% of the mean size) in rev-vdW-DF2, 0.49 (43%) in r²SCAN+rVV10, 0.33 (29%) in optB88-vdW and 0.29 (25%) in RPBE. In rev-vdW-DF2, all of them were too strong. RPBE's error is mostly that of NH₃ and two alkanes, which it binds too weakly or not at all. In rev-vdW-DF2, 7 differences between them of over 0.2 eV (0.61 on average) were 25% off, and 100% had the right sign. So rev-vdW-DF2 missed our pass mark (0.2 eV and 25%, with differences under 50% off and 85% right in sign). Trends between faces are barely tested. No measured case had a halogen, a precursor or a large ligand, or was on Mo or a compound.", "In all 26 whole reactions that were checked against tabulated enthalpies (of metal halides, carbonyls and RuO₄), all four methods put the way from the gaseous precursor to the film too far uphill, by a mean 1.6 to 1.9 eV a molecule (47% to 57% of the mean size). Their spread doesn't show this error, and how it's shared among the steps is unknown.", "That check is of clean faces. Among spectators only two values were checked, water's binding among O on Ru and CO's barrier to burning among O on Rh (with 0.44 of a layer, against the measured 0.5), and the mean absolute error was 0.18 eV (20% of the mean size) in rev-vdW-DF2, 0.33 (37%) in r²SCAN+rVV10, 0.18 (21%) in optB88-vdW and 0.27 (30%) in RPBE. These are too few for a pass.", "A lower arrangement may exist. A fragment that is no step's reactant has seldom had such a start.", "Of 161 random states and tops on covered faces, a search twice as long from another seed found one lower by over 0.1 eV for 29 (18%), by 1.12 eV at most, and only a higher one for 25. It found one for 1 of the 2 that had none.", "In 14 random cases with no spin in the narrower cells, VASP's r²SCAN+rVV10 gave the saddles' heights over their two ends within 0.008 eV of this program's on average (1.0% of their mean size), and 0.04 eV at worst."], "search": "The learned potential PET-MAD relaxed 56 starts, and then 72 changes to the lowest. The starts brought the free molecule down onto the layer or into a hole in it, or took its poses from the clean face, so a lower form may lie behind a barrier. Some were set aside, as two spectators came within bonding distance (4 starts). Another learned potential relaxed the lowest again. DFT relaxed 5 of the proposed structures.", "reaction": "MoOCl4(g) → MoOCl4*", "its_energy_eV": {"covered": {"rev-vdW-DF2": -2.27, "r²SCAN+rVV10": -2.68, "optB88-vdW": -2.46, "RPBE": -0.47, "range": "2.21 eV, 112% of their mean size (0.41 eV without RPBE)", "signs": "agree"}, "clean": {"rev-vdW-DF2": -3.48, "r²SCAN+rVV10": -3.67, "optB88-vdW": -3.5, "RPBE": -1.64}}, "rise_from_the_clean_face_eV": {"rev-vdW-DF2": 1.22, "r²SCAN+rVV10": 1.0, "optB88-vdW": 1.03, "RPBE": 1.17, "range": "0.22 eV, 20% of their mean size (0.22 eV without RPBE)", "signs": "agree"}, "entrance": "PET-MAD pressed the molecule through the layer onto the slab and lifted it off in several ways, and DFT relaxed only the highest point of the lowest one or two, with the height of its centre held and springs that keep its bonds from stretching far, which can raise it. A point whose layer then moved by over 0.8 Å is passed over, so the easiest way in may be lower. It lay 1.7 Å from the slab, and at -0.77 eV against the free molecule in rev-vdW-DF2. So no clear barrier over the gas was seen, but the potential may hide one further in. In rev-vdW-DF2 it takes 1.9 eV/Å to hold it there, so it's on a steep slope, and the top lies elsewhere. The layer moved by up to 0.6 Å in that relaxation, so a point further in may lie higher.", "in_rev-vdW-DF2": {"bonded": "Cl to 1 Mo; O to 1 Si; Mo to a spectator's I", "bonded_on_the_clean_face": "Mo to 2 Mo and 1 Si; Cl to 1 Mo (×2); Cl to 1 Si; O to 1 Mo and 1 Si", "bonds_to_the_slab_Å": {"Cl4–Mo(s)": [2.46], "O6–Si(s)": [1.72]}, "own_bonds_Å": {"Mo1–Cl2": 2.3, "Mo1–Cl3": 2.3, "Mo1–Cl4": 2.54, "Mo1–Cl5": 2.3, "Mo1–O6": 1.84}, "bader_charge_e": -1.22, "bader_charges_e": {"Mo1": 1.94, "Cl2": -0.46, "Cl3": -0.46, "Cl4": -0.56, "Cl5": -0.47, "O6": -1.22}, "work_function_eV": {"the_layer_alone": 4.86, "with_it": 5.46}, "moment_of_the_cell_μB": 1.13, "to_the_nearest_spectators_Å": ["Mo1–I(l) 2.97", "Cl4–I(l) 3.46", "Cl5–I(l) 3.46"], "structure_Å": "Mo1 0.00 0.00 3.42; Cl2 1.81 0.25 4.80; Cl3 -0.61 -2.08 4.18; Cl4 1.72 -1.12 1.92; Cl5 -1.55 1.05 4.75; O6 -0.87 -0.03 1.80; Mo(s) 1.71 -0.79 -0.52; Si(s) -0.70 0.18 0.10; I(l) 0.89 2.63 2.37; I(l) 4.69 0.65 2.05; I(l) -3.42 2.18 2.08"}, "notes": ["MoOCl4* is bound differently on the clean face (Mo to 2 Mo and 1 Si; Cl to 1 Mo (×2); Cl to 1 Si; O to 1 Mo and 1 Si), so the two faces' values are of unlike states."], "run_times": ["a search for a fragment's layers with the learned potential PET-MAD (84 atoms): 1,198 s on 16 vCPUs (AMD EPYC).", "anneals by molecular dynamics, and relaxations with a learned potential, and not DFT (79 atoms): 34 s on one shared H100.", "relaxations with a learned potential, and not DFT, 2 runs (79 to 85 atoms): 1 to 2 s each on one shared H100.", "rev-vdW-DF2 relaxation of a slab in our DFT code, 9 runs (79 to 85 atoms): 76 to 549 s each on 16 vCPUs (AMD EPYC, Intel Xeon).", "rev-vdW-DF2 single point on a slab in our DFT code, with a search for lower electronic states, 7 runs (79 to 85 atoms): 33 to 969 s each on 16 vCPUs (AMD EPYC, Intel Xeon).", "a search for a fragment's poses with the learned potential PET-MAD (78 atoms): 909 s on 16 vCPUs (AMD EPYC).", "a search for a fragment's poses among spectators with the learned potential PET-MAD (85 atoms): 1,101 s on 16 vCPUs (Intel Xeon).", "r²SCAN+rVV10 single point on a slab in our DFT code, with a search for lower electronic states, 4 runs (79 to 85 atoms): 232 to 599 s each on 16 vCPUs (AMD EPYC).", "optB88-vdW single point on a slab in our DFT code, with a search for lower electronic states, 4 runs (79 to 85 atoms): 75 to 348 s each on 16 vCPUs (AMD EPYC).", "RPBE single point on a slab in our DFT code, with a search for lower electronic states, 4 runs (79 to 85 atoms): 43 to 374 s each on 16 vCPUs (AMD EPYC).", "rev-vdW-DF2 force constants of an adsorbate by finite differences in our DFT code (85 atoms): 2,721 s on 16 vCPUs (Intel Xeon).", "rev-vdW-DF2 relaxation with a molecule's height held in our DFT code, with the learned potential PET-MAD choosing the steps, 2 runs (85 atoms): 294 to 405 s each on 16 vCPUs (AMD EPYC)."]}